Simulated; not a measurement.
{"formula": "Mn2Co2NiRhAl2", "space_group": "P-4m2", "property": "orbital make-up of the electronic states", "method": {"name": "r²SCAN, with Löwdin's projections of the states", "program": "our DFT code", "known_error": "In our tests on 61 crystals, our DFT code and VASP agreed within 0.05 eV on a centre and 1 point on a share nine times in ten, but another choice of orbitals often changes a share by 10 to 60% of itself, and typically moves a centre by 0.1 eV, or by 0.3 for an early metal's d and 0.7 for a metal's p."}, "notes": ["Our DFT code projects the states on free atoms' orbitals, made orthogonal by Löwdin's method, and our own script averages over energy, so counts and shares are approximate.", "A shell's centre is the mean energy of the middle 80% of its filled states, over all its element's atoms, and its marks are the means around their 10% and 90% points. Its count includes its share of the bonds, so a formally empty shell has one too.", "Energies are from the Fermi level, and states are counted down to −12 eV, or −17 for Al 3p. A shell may have gaps between its marks, so its centre is a mean and needn't be a level. Weight in a distant band can pull a mark far out, and the centre too.", "Densities of states are of both spins, and are converged to about 5%, except beside narrow peaks and in dips. Those at the Fermi level are averaged over about 0.1 eV, so beside a steep edge they take in its tail.", "The rest of the states lies in shells that aren't named, such as most elements' outer s, or in no orbital, as between the atoms. Most metals' empty p shells aren't projected on, so their neighbours' counts and shares take in part of that weight.", "The remaining notes are on the crystal's structure and ground state.", "r²SCAN puts the magnetic metals Cr, Fe and Co too low in energy beside many of their compounds, so one that has been made can seem unstable, most of all where that element is among its competing phases.", "r²SCAN can give a metal moments that are too large, or that the real one lacks, and can choose the wrong order."], "structure": {"cell": {"a": 4.098, "c": 5.8}, "sites": [["Mn", "2g", 0, 0.5, 0.242], ["Co", "1a", 0, 0, 0], ["Co", "1c", 0.5, 0.5, 0.5], ["Ni", "1b", 0.5, 0.5, 0], ["Rh", "1d", 0, 0, 0.5], ["Al", "2g", 0, 0.5, 0.7531]], "relaxed_in": "r²SCAN", "starting_structure": "a calculated one from the Open Quantum Materials Database"}, "values": {"filled_shells": {"Mn 3d": {"electrons_per_atom": 5.7, "centre_eV": -2.34, "lower_mark_eV": -4.5, "upper_mark_eV": -0.7}, "Co 3d": {"electrons_per_atom": 7.9, "centre_eV": -1.73, "lower_mark_eV": -3.8, "upper_mark_eV": -0.6}, "Ni 3d": {"electrons_per_atom": 8.8, "centre_eV": -2.34, "lower_mark_eV": -3.9, "upper_mark_eV": -1.2}, "Rh 4d": {"electrons_per_atom": 8.5, "centre_eV": -3.02, "lower_mark_eV": -5.0, "upper_mark_eV": -0.9}, "Al 3p": {"electrons_per_atom": 2.6, "centre_eV": -3.58, "lower_mark_eV": -6.3, "upper_mark_eV": -1.0}}, "states_at_the_fermi_level_per_eV_per_atom": 0.3, "mean_states_per_eV_per_atom_in_ranges_from_the_fermi_level": {"−1.5 to 0 eV": 1.41, "−0.3 to 0 eV": 0.41, "0 to 0.3 eV": 0.26, "0 to 1.5 eV": 0.31}, "shares_at_the_fermi_level_percent": {"Mn 3d": 29, "Co 3d": 25, "Al 3p": 14, "Rh 4d": 14, "Ni 3d": 5, "the rest": 13}, "states_at_the_fermi_level_per_eV_per_atom_of_its_element": {"Mn 3d": 0.35, "Co 3d": 0.3, "Ni 3d": 0.13, "Rh 4d": 0.33, "Al 3p": 0.17}}, "ground_state": {"method": "r²SCAN", "program": "our DFT code", "energy_above_hull_meV_per_atom": 53, "magnetic_order": "ferromagnetic"}, "notes_on_the_results": {"notes": ["Within 1.5 eV of the Fermi level the density of states, per eV and atom and averaged over about 0.1 eV, is highest (2.25) at −1.45 eV. It stays above half of that from −2.33 to −0.53 eV, which reaches beyond those 1.5 eV. Within 1.5 eV of the Fermi level it is lowest (0.19) at +0.70 eV."]}, "run_times": {"this_property": ["Our DFT code, r²SCAN single point with density of states (8 atoms, 486 k-points, 3,072-point k-mesh for the density of states, spin-polarised): 52 s on 16 vCPUs (AMD EPYC)."]}}